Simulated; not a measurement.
{"molecule": "SiMe3(NMe2)", "what": "The cross section and rate for the ionisation of (dimethylamino)trimethylsilane (DMATMS) by electrons, with its polarisability, in the gas", "formula": "C5H15NSi", "ligands": {"Me": "methyl", "NMe2": "dimethylamido"}, "about": "Each species is calculated as one molecule in vacuum, in its lowest form found. Molecules are chosen to fill series, and some have never been made.", "series": ["The ions of MMe3(NMe2), in the gas", "The ions of Si(NMe2)X3, in the gas", "The ions of SiMe3X, in the gas", "The ions of SiMeₙ(NMe2), in the gas", "The ions of SiMe₄₋ₙ(NMe2)ₙ, in the gas"], "method": {"structure": "The lowest form found of the neutral, a singlet, from starts that the learned potential OrbMol-v2 proposed. It was relaxed in ωB97X-D3(BJ), in PySCF.", "cross_section": "The binary-encounter-Bethe (BEB) model of Kim and Rudd (Phys. Rev. A 50, 3954), a formula with no fitted constant, on the binding and kinetic energies of Hartree–Fock orbitals from PySCF 2.15.1. Those are in def2-TZVP. The level with the largest share (99%) of the orbital that ωB97X-D3(BJ)'s ion lacks is moved to ωB97M-V's vertical ionisation energy, as is any that lies above that, and the others keep Hartree–Fock's energies, which are often too deep. The rates depend strongly on those levels, so they're rougher than the peak. It's the total over all the ions that a collision gives, but leaves out excitation followed by autoionisation. Orbitals of like energies are listed together. Atoms beyond Ne have that basis uncontracted, and SBKJC core potentials, after Huo and Kim (Chem. Phys. Lett. 319, 576). Ionisation from those cores is left out.", "on_G₀W₀'s_levels": "The same sum, on ωB97X-D3(BJ)'s orbitals in that basis, with their binding energies from PySCF's G₀W₀ (density-fitted, by analytic continuation), and with no level moved. Each estimates a band of the photoelectron spectrum, without spin–orbit coupling, though beyond about 20 eV a real band often breaks up into satellites. Levels that DFT puts deeper than 40 eV only keep DFT's energies, and are marked so. A level's make-up is Löwdin's, in the free atoms' orbitals.", "dipole_and_polarisability": "ωB97M-V without its VV10 term, in PySCF, with all electrons in x2c-TZVPPall and diffuse functions. The polarisability is the electronic part alone, from the dipole in small static fields."}, "checks_against_measurements": ["On 13 measured peak cross sections of main-group molecules (etchants, CO2 and halides of Si, Ga, Ge and Sn), BEB on Hartree–Fock's levels is off by a mean of 1.54 Å² (20.6%), and it misses the limits that were set beforehand (20% in values, 50% in their differences, and 85% of those with the right sign). Its mean signed error is -9.8%, and its largest is 3.71 Å². Its differences between related molecules are 38% off, and 10 of the 11 that are clearly not zero have the right sign. On those 13, BEB on G₀W₀'s levels is off by 22.7%, and misses the limits too. On 7 more (alcohols, oxides of nitrogen and C2H2), which are too few to judge, the two are off by 12.5% and 20.6%, or 16.1% and 19.5% with a rough value for SiMe4.", "The rates, and the cross sections away from the peak, aren't checked.", "On 240 measured photoelectron bands up to 20 eV, of 50 small closed-shell molecules with no metal (matched in order), G₀W₀ is off by a mean of 0.24 eV (1.6%) and at most 1.0 eV, which passes the limit of 3% that was set beforehand. On 58 measured first bands of closed shells, many with heavy atoms, G₀W₀ is off by a mean of 0.15 eV (1.3%) and at most 0.5 eV, which passes the limit of 3% that was set beforehand. Radicals' aren't checked.", "On 16 measured polarisabilities (of hydrides, halides, three metallocenes and OsO4), ωB97M-V is off by a mean of 0.31 Å³ (3.6%), which passes the limit of 6% that was set beforehand, as do its trends. It had no case like this one, so this counts as unchecked."], "vertical_ionisation_energy_eV": {"ωB97M-V": 8.06, "PBE0-D3(BJ)": 7.85, "r²SCAN-D4": 7.72, "B2GP-PLYP-D3(BJ)": 8.05, "CCSD(T)": 8.16}, "Hartree–Fock_orbitals_[binding_eV,kinetic_eV,electrons]": [[9.4, 41.4, 2, "moved to the ionisation energy"], [11.7, 29.0, 4], [12.7, 36.2, 2], [13.7, 32.3, 2], [14.4, 27.0, 8], [15.0, 24.9, 4], [15.1, 24.0, 2], [16.0, 22.2, 2], [16.3, 32.5, 2], [16.8, 26.2, 2], [18.1, 28.1, 2], [22.9, 37.3, 2], [24.9, 33.3, 4], [25.8, 36.0, 2], [26.1, 28.7, 2], [32.3, 45.8, 2], [305.1, 435.9, 10], [422.4, 601.8, 2]], "BEB_cross_section_Å²": {"10 eV": 0.367, "12 eV": 0.788, "15 eV": 2.2, "20 eV": 6.63, "30 eV": 13.2, "50 eV": 18.6, "70 eV": 19.7, "100 eV": 19.1, "200 eV": 15.0, "500 eV": 8.72, "1000 eV": 5.26}, "its_peak": {"eV": 74, "Å²": 19.7}, "BEB_rate_coefficient_for_Maxwellian_electrons_m³_per_s": {"kT = 2 eV": {"value": 5.2e-16, "with_the_methods'_highest_and_lowest_ionisation_energies": [5e-16, 6.2e-16]}, "kT = 3 eV": {"value": 3.8e-15, "with_the_methods'_highest_and_lowest_ionisation_energies": [3.7e-15, 4.1e-15]}, "kT = 5 eV": {"value": 2.4e-14, "with_the_methods'_highest_and_lowest_ionisation_energies": [2.4e-14, 2.5e-14]}, "kT = 10 eV": {"value": 1.3e-13, "with_the_methods'_highest_and_lowest_ionisation_energies": [1.3e-13, 1.3e-13]}}, "on_G₀W₀'s_levels": {"G₀W₀_levels_[binding_eV,kinetic_eV,electrons,make-up]": [[8.4, 42.5, 2, "66% N 2p"], [10.9, 29.6, 4, "66% C 2p"], [11.8, 37.3, 2, "36% C 2p, 32% N 2p"], [12.9, 32.8, 2, "55% C 2p, 36% H 1s"], [13.7, 27.6, 8, "58% C 2p, 38% H 1s"], [14.1, 25.4, 4, "59% C 2p, 34% H 1s"], [14.3, 24.3, 2, "59% C 2p, 34% H 1s"], [15.0, 22.4, 2, "60% C 2p, 23% H 1s"], [15.2, 33.3, 2, "48% C 2p, 26% N 2p"], [15.5, 26.1, 2, "52% C 2p, 25% H 1s"], [16.7, 28.6, 2, "41% C 2p, 25% N 2p"], [20.4, 38.2, 2, "31% H 1s, 25% C 2s"], [21.9, 34.2, 4, "52% C 2s, 38% H 1s"], [22.8, 37.0, 2, "47% C 2s, 31% H 1s"], [22.9, 28.8, 2, "48% C 2s, 32% H 1s"], [27.5, 46.2, 2, "44% N 2s, 24% C 2s"], [279.2, 435.5, 10, "99% C 1s", "DFT's"], [391.3, 601.4, 2, "100% N 1s", "DFT's"]], "BEB_cross_section_Å²": {"10 eV": 0.274, "12 eV": 0.862, "15 eV": 2.86, "20 eV": 7.98, "30 eV": 15.2, "50 eV": 20.8, "70 eV": 21.8, "100 eV": 21.0, "200 eV": 16.4, "500 eV": 9.44, "1000 eV": 5.68}, "its_peak": {"eV": 70, "Å²": 21.8}, "BEB_rate_coefficient_for_Maxwellian_electrons_m³_per_s": {"kT = 2 eV": 5.5e-16, "kT = 3 eV": 4.3e-15, "kT = 5 eV": 2.9e-14, "kT = 10 eV": 1.5e-13}, "agreement": "Its first level, at 8.38 eV, is 4% above ωB97M-V's vertical ionisation energy. Its peak is 11% above that on Hartree–Fock's levels, and its rate at kT = 3 eV is 15% above theirs."}, "in_ωB97M-V": {"dipole_moment_D": 0.26, "mean_polarisability_Å³": 14.6}, "atoms_in_ωB97X-D3(BJ)_Å": "Si 0.000 0.000 0.000; C 1.226 -1.232 -0.695; H 2.179 -0.721 -0.907; H 1.428 -2.044 0.021; H 0.881 -1.682 -1.639; C 0.758 0.889 1.462; H 1.731 1.314 1.169; H 0.928 0.201 2.305; H 0.132 1.722 1.819; C -0.399 1.264 -1.330; H -0.845 0.781 -2.215; H -1.117 2.015 -0.961; H 0.506 1.799 -1.661; C -2.029 -1.835 -0.342; N -1.415 -0.854 0.533; C -2.389 -0.178 1.368; H -1.265 -2.360 -0.934; H -2.758 -1.386 -1.049; H -2.570 -2.596 0.248; H -2.939 -0.907 1.991; H -3.142 0.387 0.780; H -1.893 0.528 2.049", "run_times": ["ωB97X-D3(BJ) relaxations of a neutral species, with its vibrations, and its single points in four functionals and with spin–orbit coupling, and its ions at that structure, its Hartree–Fock orbitals and its dipole in small fields, in PySCF (22 atoms): 948 s on 8 vCPUs (AMD EPYC).", "ωB97X-D3(BJ) single points of a neutral and its cation, with the neutral's Hartree–Fock orbitals and G0W0 levels, in PySCF (22 atoms): 121 s on 8 vCPUs (AMD EPYC)."]}